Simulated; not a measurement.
{"material": "amorphous SiO₂ on SiGe", "family": "amorphous oxides melted in DFT on cubic channels", "design": {"channel": "SiGe", "host": "Si", "guest": null, "share": 0.3, "nitrogen": 0}, "what": "one periodic stack of amorphous SiO₂ and SiGe(001), with two interfaces", "formula": "Ge44O106Si89", "method": "A stack is periodic, with two abrupt interfaces on SiGe(001), and has no native oxide, interlayer, hydrogen or fixed charge. The insulator has just enough extra anions to take the electrons of the faces' cut bonds. The channel is an unstrained, ordered cell of eight atoms, and not a random alloy. The insulator was first melted and quenched between the faces by the learned potential PET-MAD. It was melted again by Langevin dynamics in r²SCAN (420 eV, Γ point, steps of 3 fs, every mass set to 25 u), for 3.6 ps at 4500 K, and cooled over 8.1 ps. The channel was held as the potential had left it, and its outer three planes were freed below 1100 K. Then r²SCAN relaxed it for up to about eight steps at one k-point, with the channel's inner planes held, and lined up the two sides by the potentials at their atoms. The insulator's edges are medians over 6 cells of the glass alone, which PET-MAD quenched and r²SCAN relaxed. They are from PBE0 with 1/ε∞ of exact exchange, in one snapshot of PET-MAD's zero-point and 300 K vibrations. The channel's edges are HSE06's at r²SCAN's lattice, with the valence edge raised as spin–orbit coupling raises r²SCAN's. The code is our DFT code, but for the channel's lattice and spin–orbit shift and the glass's ε∞, which are VASP's.", "check_against_measurements": {"summary": "This method failed its check, on eight pairs whose measured values were already known, all by internal photoemission in one group. The insulator's conduction edge over the channel's valence edge was 0.46 eV off about its mean miss (root mean square), where 0.35 was asked. The same stacks gave about 0.6 without the DFT melt, and one value for every pair would give 0.22. The edge lay 0.4 eV too low on silicon, on average, with ZrO₂'s 0.9 eV too low, and 0.4 eV too high on Ge and GaAs. Barriers for holes weren't scored. The channel's gap, which the barrier for electrons subtracts, is unchecked, as are the density, the permittivity and the bonds.", "properties": {}}, "caveats": ["The channel's faces keep much of the shape that the potential gave them. In trials, about three quarters of silicon's bonds to the insulator outlasted the DFT melt, and a third of Ge's and GaAs's. A silica-rich glass may melt only in part, as half or more of a silica layer's bonds outlasted it too.", "A stack has a gap if r²SCAN gives it over 0.3 eV at its one k-point. The others are averaged in, and the mean is unsound if they are the majority.", "By our own rule, a cell is partly crystallised if its cations' strongest Bragg peak is over half a perfect crystal's. Glassy ones have 0.15 to 0.4 of it, and some lie between.", "The hybrid's gaps of these glasses can miss those of real films by about 2 eV either way. Silica's is 9.9 eV against a measured 8.9 (Afanas'ev and Stesmans, 2000)."], "this_stack": {"electron_barrier_ev": 3.306, "hole_barrier_ev": 5.643, "r2scan_gap_at_one_k_point_ev": 0.603}, "mean_of_all_stacks": {"electron_barrier_ev": 3.474, "hole_barrier_ev": 5.475, "percent_with_a_gap": 50.0}, "partly_crystallised": false, "strongest_bragg_peak_of_the_cations": 0.243, "mean_atom_of_the_channel_faces": {"bonds_to_insulator_anions": 2.0, "bonds_to_insulator_cations": 0.062, "bonds_along_the_face": 0.0, "share_with_under_four_bonds": 0.062}, "largest_force_left_ev_angstrom": 0.117, "without_the_dft_melt": {"electron_barrier_ev": 3.841, "hole_barrier_ev": 5.108}, "share_of_face_bonds_that_outlasted_the_dft_melt": 0.82, "share_of_insulator_bonds_that_outlasted_it": 0.84, "oxygen_oxygen_bonds": 0, "structure_from_learned_potential": {"lattice_angstrom": [[11.106, 0.0, 0.0], [0.0, 11.106, 0.0], [0.0, 0.0, 32.502]], "sites_fractional": [["Si", 0.013, 0.9932, 0.4149], ["Ge", 0.2271, 0.1906, 0.4213], ["Si", 0.9742, 0.4681, 0.4229], ["Ge", 0.2882, 0.7553, 0.4312], ["Si", 0.498, 0.9671, 0.4359], ["Ge", 0.7783, 0.2408, 0.4248], ["Si", 0.5458, 0.4798, 0.4297], ["Ge", 0.8168, 0.7785, 0.4318], ["Si", 0.1264, 0.363, 0.3865], ["Ge", 0.3963, 0.104, 0.3851], ["Si", 0.1389, 0.8568, 0.3836], ["Ge", 0.3997, 0.6057, 0.3899], ["Si", 0.6353, 0.3551, 0.3824], ["Ge", 0.8896, 0.1183, 0.3765], ["Si", 0.6369, 0.8661, 0.3921], ["Ge", 0.8903, 0.6248, 0.3833], ["Si", 0.008, 0.2547, 0.3393], ["Ge", 0.2523, 0.995, 0.3418], ["Si", 0.0086, 0.7482, 0.3405], ["Ge", 0.2512, 0.4986, 0.3454], ["Si", 0.5005, 0.2452, 0.3418], ["Ge", 0.7422, 0.9956, 0.3428], ["Si", 0.5098, 0.7467, 0.3457], ["Ge", 0.7483, 0.5015, 0.3424], ["Si", 0.1223, 0.125, 0.299], ["Ge", 0.3778, 0.375, 0.299], ["Si", 0.1223, 0.625, 0.299], ["Ge", 0.3778, 0.875, 0.299], ["Si", 0.6223, 0.125, 0.299], ["Ge", 0.8778, 0.375, 0.299], ["Si", 0.6223, 0.625, 0.299], ["Ge", 0.8778, 0.875, 0.299], ["Si", 0.0027, 0.0, 0.2563], ["Ge", 0.2472, 0.25, 0.2563], ["Si", 0.0027, 0.5, 0.2563], ["Ge", 0.2472, 0.75, 0.2563], ["Si", 0.5027, 0.0, 0.2563], ["Ge", 0.7472, 0.25, 0.2563], ["Si", 0.5027, 0.5, 0.2563], ["Ge", 0.7472, 0.75, 0.2563], ["Si", 0.1223, 0.375, 0.2136], ["Ge", 0.3778, 0.125, 0.2136], ["Si", 0.1223, 0.875, 0.2136], ["Ge", 0.3778, 0.625, 0.2136], ["Si", 0.6223, 0.375, 0.2136], ["Ge", 0.8778, 0.125, 0.2136], ["Si", 0.6223, 0.875, 0.2136], ["Ge", 0.8778, 0.625, 0.2136], ["Si", 0.0027, 0.25, 0.1709], ["Ge", 0.2472, 0.0, 0.1709], ["Si", 0.0027, 0.75, 0.1709], ["Ge", 0.2472, 0.5, 0.1709], ["Si", 0.5027, 0.25, 0.1709], ["Ge", 0.7472, 0.0, 0.1709], ["Si", 0.5027, 0.75, 0.1709], ["Ge", 0.7472, 0.5, 0.1709], ["Si", 0.1223, 0.125, 0.1281], ["Ge", 0.3778, 0.375, 0.1281], ["Si", 0.1223, 0.625, 0.1281], ["Ge", 0.3778, 0.875, 0.1281], ["Si", 0.6223, 0.125, 0.1281], ["Ge", 0.8778, 0.375, 0.1281], ["Si", 0.6223, 0.625, 0.1281], ["Ge", 0.8778, 0.875, 0.1281], ["Si", 0.0024, 0.0019, 0.0882], ["Ge", 0.243, 0.2633, 0.0849], ["Si", 0.0032, 0.5041, 0.0867], ["Ge", 0.2487, 0.7518, 0.0831], ["Si", 0.5008, 0.0055, 0.083], ["Ge", 0.7472, 0.2434, 0.0864], ["Si", 0.499, 0.5042, 0.0839], ["Ge", 0.7404, 0.7501, 0.0842], ["Si", 0.1232, 0.3966, 0.0403], ["Ge", 0.377, 0.1447, 0.0425], ["Si", 0.122, 0.8902, 0.0443], ["Ge", 0.3683, 0.6233, 0.0365], ["Si", 0.6292, 0.3754, 0.0458], ["Ge", 0.8805, 0.1191, 0.045], ["Si", 0.6169, 0.8751, 0.0391], ["Ge", 0.8799, 0.6252, 0.0445], ["Si", 0.0055, 0.2525, 0.0084], ["Ge", 0.2152, 0.0536, 0.0026], ["Si", 0.9895, 0.7705, 0.0068], ["Ge", 0.1891, 0.5641, 0.983], ["Si", 0.4843, 0.2921, 0.0022], ["Ge", 0.7812, 0.971, 0.9995], ["Si", 0.4958, 0.7478, 0.9961], ["Ge", 0.7983, 0.4505, 0.0057], ["Si", 0.5719, 0.5138, 0.5012], ["Si", 0.8414, 0.768, 0.5952], ["O", 0.0834, 0.9531, 0.5766], ["Si", 0.832, 0.447, 0.7983], ["O", 0.2044, 0.5714, 0.7697], ["O", 0.1432, 0.115, 0.5233], ["O", 0.2497, 0.383, 0.6286], ["O", 0.7222, 0.813, 0.6185], ["Si", 0.0288, 0.4066, 0.5047], ["Si", 0.4078, 0.2, 0.5691], ["Si", 0.1165, 0.623, 0.8882], ["O", 0.7111, 0.9298, 0.8807], ["O", 0.2866, 0.2919, 0.7575], ["O", 0.1349, 0.1137, 0.7846], ["O", 0.8367, 0.5166, 0.8419], ["O", 0.5293, 0.2811, 0.5651], ["O", 0.5182, 0.4008, 0.4728], ["O", 0.7768, 0.2757, 0.5561], ["Si", 0.7175, 0.8536, 0.8381], ["Si", 0.3257, 0.6502, 0.5226], ["O", 0.868, 0.7278, 0.4811], ["O", 0.1714, 0.9756, 0.7101], ["Si", 0.6859, 0.5512, 0.5852], ["Si", 0.2494, 0.8661, 0.8564], ["O", 0.5813, 0.0705, 0.6977], ["O", 0.6591, 0.0923, 0.549], ["O", 0.4007, 0.1098, 0.741], ["Si", 0.4586, 0.3811, 0.9353], ["O", 0.038, 0.6624, 0.7186], ["Si", 0.8425, 0.6333, 0.8711], ["Si", 0.8342, 0.1756, 0.8023], ["Si", 0.5954, 0.8721, 0.6055], ["O", 0.7383, 0.3558, 0.7027], ["Si", 0.724, 0.4839, 0.6764], ["Si", 0.2975, 0.2601, 0.6494], ["O", 0.527, 0.3162, 0.7481], ["O", 0.596, 0.678, 0.9681], ["O", 0.8593, 0.3803, 0.4271], ["Si", 0.1004, 0.0808, 0.6854], ["O", 0.3418, 0.856, 0.817], ["O", 0.961, 0.7952, 0.6224], ["Si", 0.3873, 0.9279, 0.9381], ["Si", 0.2329, 0.5241, 0.6397], ["O", 0.7399, 0.4853, 0.9575], ["O", 0.5326, 0.4984, 0.9202], ["Si", 0.4714, 0.9991, 0.7201], ["Si", 0.6358, 0.4047, 0.7366], ["O", 0.124, 0.541, 0.8475], ["O", 0.005, 0.8989, 0.7851], ["O", 0.0186, 0.4619, 0.5502], ["O", 0.997, 0.1428, 0.7125], ["O", 0.0123, 0.5093, 0.4693], ["O", 0.4816, 0.8038, 0.6256], ["O", 0.7244, 0.6388, 0.9008], ["Si", 0.0667, 0.8976, 0.6221], ["O", 0.9359, 0.2998, 0.5003], ["O", 0.1425, 0.962, 0.8463], ["O", 0.6952, 0.4447, 0.7799], ["Si", 0.195, 0.483, 0.8094], ["O", 0.8567, 0.8375, 0.5517], ["O", 0.6292, 0.5766, 0.4581], ["O", 0.5742, 0.8803, 0.5555], ["O", 0.3681, 0.1783, 0.6162], ["O", 0.5789, 0.8153, 0.8276], ["O", 0.769, 0.9205, 0.7971], ["Si", 0.4339, 0.6853, 0.6023], ["Si", 0.6487, 0.0149, 0.9153], ["O", 0.0827, 0.6899, 0.9803], ["O", 0.2072, 0.5305, 0.6885], ["O", 0.2654, 0.7168, 0.4837], ["O", 0.3674, 0.3434, 0.8996], ["O", 0.7538, 0.187, 0.4761], ["O", 0.6014, 0.1343, 0.8924], ["O", 0.3936, 0.2914, 0.685], ["Si", 0.8718, 0.8695, 0.7656], ["O", 0.9709, 0.6421, 0.8954], ["O", 0.8999, 0.9187, 0.4343], ["O", 0.9044, 0.3387, 0.9859], ["O", 0.1847, 0.7466, 0.8745], ["O", 0.6567, 0.2147, 0.6258], ["O", 0.5297, 0.959, 0.9374], ["Si", 0.0556, 0.0151, 0.8104], ["O", 0.7442, 0.0384, 0.9519], ["O", 0.1552, 0.3455, 0.4935], ["O", 0.3837, 0.8804, 0.4417], ["O", 0.1249, 0.5798, 0.6112], ["O", 0.3889, 0.8102, 0.9686], ["O", 0.2775, 0.2207, 0.8364], ["Si", 0.2008, 0.2395, 0.7939], ["O", 0.2546, 0.749, 0.7161], ["O", 0.3878, 0.9265, 0.6878], ["O", 0.6008, 0.0029, 0.6247], ["O", 0.0377, 0.6945, 0.542], ["Si", 0.3712, 0.3254, 0.85], ["O", 0.8195, 0.7511, 0.8433], ["O", 0.9367, 0.0917, 0.8243], ["O", 0.1023, 0.1625, 0.9851], ["O", 0.6048, 0.5196, 0.7054], ["Si", 0.2526, 0.8708, 0.6888], ["O", 0.1845, 0.5561, 0.9272], ["O", 0.8432, 0.731, 0.7541], ["O", 0.3309, 0.4479, 0.8262], ["O", 0.1044, 0.0888, 0.4373], ["O", 0.5415, 0.2708, 0.9555], ["Si", 0.552, 0.0071, 0.5315], ["O", 0.3555, 0.5978, 0.6308], ["O", 0.9154, 0.5103, 0.7635], ["Si", 0.1008, 0.577, 0.562], ["Si", 0.0417, 0.0174, 0.5342], ["Si", 0.4785, 0.9048, 0.8071], ["Si", 0.1778, 0.6272, 0.7244], ["O", 0.1913, 0.8458, 0.6433], ["Si", 0.6573, 0.2179, 0.576], ["Si", 0.6582, 0.0981, 0.6562], ["O", 0.3054, 0.1925, 0.4691], ["O", 0.1197, 0.3596, 0.8004], ["Si", 0.2248, 0.2267, 0.5086], ["O", 0.5046, 0.9095, 0.7578], ["O", 0.8102, 0.6282, 0.584], ["Si", 0.8632, 0.0852, 0.7147], ["O", 0.4997, 0.0395, 0.826], ["O", 0.7952, 0.0983, 0.6714], ["O", 0.8648, 0.9415, 0.7228], ["O", 0.2936, 0.0249, 0.9563], ["O", 0.5047, 0.2788, 0.8384], ["O", 0.4534, 0.5879, 0.513], ["Si", 0.9046, 0.6186, 0.7303], ["O", 0.8905, 0.8569, 0.9841], ["O", 0.1896, 0.1833, 0.6689], ["Si", 0.8394, 0.2052, 0.517], ["O", 0.3037, 0.2728, 0.5466], ["O", 0.7029, 0.4706, 0.6271], ["O", 0.9129, 0.0875, 0.5331], ["O", 0.2284, 0.5534, 0.5391], ["O", 0.5521, 0.9957, 0.4816], ["O", 0.8337, 0.5758, 0.6886], ["O", 0.0285, 0.014, 0.6487], ["O", 0.8778, 0.3127, 0.8069], ["O", 0.5595, 0.6197, 0.5905], ["O", 0.8053, 0.1486, 0.7544], ["Si", 0.4046, 0.2526, 0.7326], ["Si", 0.5759, 0.1527, 0.8438], ["O", 0.3422, 0.9061, 0.8922], ["Si", 0.9502, 0.7873, 0.517], ["O", 0.4278, 0.07, 0.5469], ["O", 0.6658, 0.4935, 0.5386], ["O", 0.7057, 0.1628, 0.8237], ["Si", 0.6475, 0.5763, 0.9364], ["O", 0.0318, 0.9025, 0.5026], ["O", 0.3919, 0.399, 0.9813], ["O", 0.3565, 0.7317, 0.5628]]}, "structure_after_r2scan_melt": {"lattice_angstrom": [[11.106, 0.0, 0.0], [0.0, 11.106, 0.0], [0.0, 0.0, 32.502]], "sites_fractional": [["Si", 0.0037, 0.0051, 0.4107], ["Ge", 0.2211, 0.1997, 0.422], ["Si", 0.9737, 0.4718, 0.4191], ["Ge", 0.2667, 0.7691, 0.4218], ["Si", 0.4854, 0.974, 0.4335], ["Ge", 0.7589, 0.2523, 0.4361], ["Si", 0.5179, 0.5015, 0.4275], ["Ge", 0.8164, 0.7879, 0.4294], ["Si", 0.1246, 0.3673, 0.3831], ["Ge", 0.3939, 0.1203, 0.3871], ["Si", 0.1302, 0.8713, 0.3769], ["Ge", 0.3894, 0.6223, 0.386], ["Si", 0.6299, 0.3674, 0.3865], ["Ge", 0.8686, 0.1369, 0.3804], ["Si", 0.6377, 0.878, 0.3932], ["Ge", 0.8865, 0.6292, 0.3815], ["Si", 0.0037, 0.2497, 0.3401], ["Ge", 0.2576, 0.0049, 0.3407], ["Si", 0.0052, 0.7499, 0.3383], ["Ge", 0.2487, 0.5006, 0.3426], ["Si", 0.5041, 0.2538, 0.3421], ["Ge", 0.7439, 0.9995, 0.3425], ["Si", 0.5138, 0.7565, 0.3449], ["Ge", 0.7418, 0.5037, 0.3428], ["Si", 0.1223, 0.125, 0.299], ["Ge", 0.3778, 0.375, 0.299], ["Si", 0.1223, 0.625, 0.299], ["Ge", 0.3778, 0.875, 0.299], ["Si", 0.6223, 0.125, 0.299], ["Ge", 0.8778, 0.375, 0.299], ["Si", 0.6223, 0.625, 0.299], ["Ge", 0.8778, 0.875, 0.299], ["Si", 0.0027, 0.0, 0.2563], ["Ge", 0.2472, 0.25, 0.2563], ["Si", 0.0027, 0.5, 0.2563], ["Ge", 0.2472, 0.75, 0.2563], ["Si", 0.5027, 0.0, 0.2563], ["Ge", 0.7472, 0.25, 0.2563], ["Si", 0.5027, 0.5, 0.2563], ["Ge", 0.7472, 0.75, 0.2563], ["Si", 0.1223, 0.375, 0.2136], ["Ge", 0.3778, 0.125, 0.2136], ["Si", 0.1223, 0.875, 0.2136], ["Ge", 0.3778, 0.625, 0.2136], ["Si", 0.6223, 0.375, 0.2136], ["Ge", 0.8778, 0.125, 0.2136], ["Si", 0.6223, 0.875, 0.2136], ["Ge", 0.8778, 0.625, 0.2136], ["Si", 0.0027, 0.25, 0.1709], ["Ge", 0.2472, 0.0, 0.1709], ["Si", 0.0027, 0.75, 0.1709], ["Ge", 0.2472, 0.5, 0.1709], ["Si", 0.5027, 0.25, 0.1709], ["Ge", 0.7472, 0.0, 0.1709], ["Si", 0.5027, 0.75, 0.1709], ["Ge", 0.7472, 0.5, 0.1709], ["Si", 0.1223, 0.125, 0.1281], ["Ge", 0.3778, 0.375, 0.1281], ["Si", 0.1223, 0.625, 0.1281], ["Ge", 0.3778, 0.875, 0.1281], ["Si", 0.6223, 0.125, 0.1281], ["Ge", 0.8778, 0.375, 0.1281], ["Si", 0.6223, 0.625, 0.1281], ["Ge", 0.8778, 0.875, 0.1281], ["Si", 0.0057, 0.9979, 0.0867], ["Ge", 0.2455, 0.2548, 0.0877], ["Si", 0.9995, 0.5021, 0.0877], ["Ge", 0.2475, 0.7575, 0.0854], ["Si", 0.5037, 0.006, 0.0828], ["Ge", 0.7475, 0.2395, 0.0862], ["Si", 0.5031, 0.5006, 0.0841], ["Ge", 0.7516, 0.7397, 0.0848], ["Si", 0.1112, 0.372, 0.0468], ["Ge", 0.3726, 0.1417, 0.0418], ["Si", 0.1239, 0.8843, 0.0413], ["Ge", 0.3769, 0.6374, 0.041], ["Si", 0.6221, 0.3591, 0.0433], ["Ge", 0.8758, 0.1072, 0.0434], ["Si", 0.6297, 0.8723, 0.0427], ["Ge", 0.879, 0.6162, 0.0396], ["Si", 0.9981, 0.2381, 0.0085], ["Ge", 0.216, 0.0535, 0.9998], ["Si", 0.9994, 0.7574, 0.0029], ["Ge", 0.2224, 0.5818, 0.9909], ["Si", 0.4868, 0.2663, 0.9955], ["Ge", 0.7901, 0.954, 0.9985], ["Si", 0.5144, 0.7526, 0.0005], ["Ge", 0.7897, 0.4307, 0.0044], ["Si", 0.5153, 0.558, 0.4982], ["Si", 0.7754, 0.7508, 0.6024], ["O", 0.0163, 0.9992, 0.5863], ["Si", 0.5941, 0.488, 0.8214], ["O", 0.0688, 0.5017, 0.7491], ["O", 0.0939, 0.1076, 0.5221], ["O", 0.2231, 0.3995, 0.6326], ["O", 0.6365, 0.7631, 0.6166], ["Si", 0.0179, 0.4507, 0.5045], ["Si", 0.367, 0.2204, 0.5731], ["Si", 0.0166, 0.6415, 0.8647], ["O", 0.734, 0.0106, 0.9491], ["O", 0.3008, 0.1605, 0.7507], ["O", 0.1507, 0.1319, 0.8135], ["O", 0.6577, 0.6108, 0.836], ["O", 0.4747, 0.319, 0.5761], ["O", 0.4423, 0.4553, 0.47], ["O", 0.7121, 0.3386, 0.5731], ["Si", 0.6002, 0.9089, 0.8672], ["Si", 0.3127, 0.7526, 0.5136], ["O", 0.8426, 0.7446, 0.4813], ["O", 0.1065, 0.978, 0.7107], ["Si", 0.8853, 0.4955, 0.6354], ["Si", 0.1916, 0.859, 0.8724], ["O", 0.5904, 0.9059, 0.7184], ["O", 0.5784, 0.5053, 0.539], ["O", 0.4847, 0.1054, 0.7004], ["Si", 0.3791, 0.4529, 0.9273], ["O", 0.8383, 0.6147, 0.7536], ["Si", 0.7382, 0.6727, 0.8725], ["Si", 0.9848, 0.3737, 0.8677], ["Si", 0.55, 0.8806, 0.6097], ["O", 0.5881, 0.3695, 0.6956], ["Si", 0.6498, 0.4673, 0.6651], ["Si", 0.2513, 0.271, 0.6541], ["O", 0.5041, 0.2698, 0.757], ["O", 0.5997, 0.6541, 0.9773], ["O", 0.8658, 0.3805, 0.4292], ["Si", 0.0416, 0.0988, 0.6918], ["O", 0.2551, 0.8365, 0.8276], ["O", 0.8409, 0.8649, 0.6234], ["Si", 0.3889, 0.9295, 0.9346], ["Si", 0.2132, 0.5439, 0.6393], ["O", 0.683, 0.4308, 0.9624], ["O", 0.5063, 0.5213, 0.9178], ["Si", 0.5149, 0.7907, 0.7338], ["Si", 0.624, 0.3399, 0.743], ["O", 0.0644, 0.6232, 0.8177], ["O", 0.9357, 0.053, 0.8415], ["O", 0.0958, 0.5252, 0.5367], ["O", 0.9504, 0.1629, 0.7248], ["O", 0.0112, 0.5304, 0.463], ["O", 0.4605, 0.7207, 0.6948], ["O", 0.7343, 0.593, 0.9129], ["Si", 0.9641, 0.9385, 0.6274], ["O", 0.9348, 0.3995, 0.6007], ["O", 0.1325, 0.9928, 0.8771], ["O", 0.7498, 0.2702, 0.7477], ["Si", 0.0856, 0.4915, 0.7972], ["O", 0.7764, 0.7711, 0.5541], ["O", 0.6029, 0.5932, 0.4582], ["O", 0.3497, 0.8897, 0.5246], ["O", 0.3182, 0.1907, 0.6191], ["O", 0.4944, 0.8577, 0.8398], ["O", 0.6982, 0.991, 0.8441], ["Si", 0.3657, 0.7489, 0.6582], ["Si", 0.6289, 0.0951, 0.934], ["O", 0.0957, 0.6738, 0.9769], ["O", 0.1853, 0.5669, 0.6874], ["O", 0.2268, 0.7356, 0.4741], ["O", 0.3287, 0.4001, 0.8842], ["O", 0.8879, 0.4127, 0.523], ["O", 0.6679, 0.1961, 0.9017], ["O", 0.3484, 0.2961, 0.6906], ["Si", 0.8024, 0.0726, 0.8218], ["O", 0.8789, 0.6904, 0.8616], ["O", 0.9174, 0.913, 0.4352], ["O", 0.8989, 0.3248, 0.9834], ["O", 0.0971, 0.7525, 0.8836], ["O", 0.5976, 0.9869, 0.6404], ["O", 0.5301, 0.989, 0.9082], ["Si", 0.066, 0.1082, 0.8538], ["O", 0.5526, 0.1554, 0.9696], ["O", 0.0889, 0.3276, 0.4938], ["O", 0.3721, 0.8843, 0.434], ["O", 0.1099, 0.6035, 0.6098], ["O", 0.451, 0.8383, 0.966], ["O", 0.3513, 0.2616, 0.8226], ["Si", 0.2893, 0.1482, 0.7999], ["O", 0.0537, 0.7341, 0.7164], ["O", 0.2584, 0.8141, 0.6825], ["O", 0.5533, 0.929, 0.5624], ["O", 0.0035, 0.744, 0.5472], ["Si", 0.3368, 0.401, 0.8343], ["O", 0.6728, 0.7979, 0.886], ["O", 0.0524, 0.2425, 0.8761], ["O", 0.1001, 0.1601, 0.9824], ["O", 0.6293, 0.378, 0.8515], ["Si", 0.1194, 0.842, 0.691], ["O", 0.0264, 0.507, 0.8867], ["O", 0.6006, 0.6999, 0.7591], ["O", 0.449, 0.4866, 0.8212], ["O", 0.1018, 0.0911, 0.4341], ["O", 0.1656, 0.44, 0.0056], ["Si", 0.4605, 0.981, 0.5284], ["O", 0.3355, 0.6235, 0.6334], ["O", 0.638, 0.4683, 0.7712], ["Si", 0.1073, 0.6502, 0.562], ["Si", 0.9719, 0.0648, 0.5451], ["Si", 0.381, 0.8902, 0.8101], ["Si", 0.0567, 0.5862, 0.7091], ["O", 0.0623, 0.8495, 0.6454], ["Si", 0.5867, 0.4107, 0.5771], ["Si", 0.5987, 0.0222, 0.6881], ["O", 0.273, 0.2011, 0.4735], ["O", 0.2207, 0.4509, 0.811], ["Si", 0.1773, 0.2245, 0.5106], ["O", 0.4128, 0.8399, 0.765], ["O", 0.9665, 0.5329, 0.6744], ["Si", 0.8094, 0.1426, 0.7345], ["O", 0.3718, 0.0345, 0.8124], ["O", 0.7236, 0.0892, 0.6988], ["O", 0.7976, 0.0469, 0.773], ["O", 0.3123, 0.0357, 0.9535], ["O", 0.4113, 0.3503, 0.9627], ["O", 0.4359, 0.6725, 0.51], ["Si", 0.706, 0.6124, 0.7416], ["O", 0.9018, 0.845, 0.9794], ["O", 0.1342, 0.1982, 0.6727], ["Si", 0.8575, 0.3304, 0.5635], ["O", 0.2496, 0.275, 0.55], ["O", 0.781, 0.4144, 0.6565], ["O", 0.8934, 0.1883, 0.5559], ["O", 0.2376, 0.7086, 0.5537], ["O", 0.5184, 0.0037, 0.4822], ["O", 0.6643, 0.5853, 0.6941], ["O", 0.9469, 0.0527, 0.6577], ["O", 0.9954, 0.3932, 0.8186], ["O", 0.5811, 0.4792, 0.6217], ["O", 0.7654, 0.209, 0.8293], ["Si", 0.4124, 0.2081, 0.7235], ["Si", 0.7294, 0.2869, 0.8689], ["O", 0.3081, 0.8548, 0.9029], ["Si", 0.8875, 0.8063, 0.5237], ["O", 0.4154, 0.106, 0.549], ["O", 0.8307, 0.6207, 0.6163], ["O", 0.8471, 0.3568, 0.8837], ["Si", 0.6276, 0.5518, 0.943], ["O", 0.8994, 0.9545, 0.5215], ["O", 0.2789, 0.5473, 0.9421], ["O", 0.4174, 0.8425, 0.624]]}, "structure_after_r2scan": {"lattice_angstrom": [[11.106, 0.0, 0.0], [0.0, 11.106, 0.0], [0.0, 0.0, 32.502]], "sites_fractional": [["Si", 0.002, 0.0083, 0.41], ["Ge", 0.2167, 0.2037, 0.4217], ["Si", 0.9673, 0.4731, 0.4206], ["Ge", 0.2645, 0.7694, 0.4214], ["Si", 0.4835, 0.9748, 0.4335], ["Ge", 0.7565, 0.2519, 0.4362], ["Si", 0.5121, 0.5003, 0.4269], ["Ge", 0.8125, 0.7944, 0.4295], ["Si", 0.1188, 0.3684, 0.3846], ["Ge", 0.3891, 0.1193, 0.3866], ["Si", 0.1262, 0.8728, 0.3771], ["Ge", 0.3842, 0.6209, 0.3844], ["Si", 0.6269, 0.3648, 0.387], ["Ge", 0.866, 0.14, 0.3799], ["Si", 0.6337, 0.8781, 0.392], ["Ge", 0.8816, 0.6318, 0.383], ["Si", 0.0018, 0.2508, 0.3393], ["Ge", 0.2559, 0.0032, 0.3402], ["Si", 0.0038, 0.7472, 0.3387], ["Ge", 0.2469, 0.4976, 0.3429], ["Si", 0.5032, 0.2519, 0.3424], ["Ge", 0.7442, 0.0001, 0.342], ["Si", 0.5101, 0.7533, 0.3441], ["Ge", 0.7424, 0.5012, 0.3431], ["Si", 0.1223, 0.125, 0.299], ["Ge", 0.3778, 0.375, 0.299], ["Si", 0.1223, 0.625, 0.299], ["Ge", 0.3778, 0.875, 0.299], ["Si", 0.6223, 0.125, 0.299], ["Ge", 0.8778, 0.375, 0.299], ["Si", 0.6223, 0.625, 0.299], ["Ge", 0.8778, 0.875, 0.299], ["Si", 0.0027, 0.0, 0.2563], ["Ge", 0.2472, 0.25, 0.2563], ["Si", 0.0027, 0.5, 0.2563], ["Ge", 0.2472, 0.75, 0.2563], ["Si", 0.5027, 0.0, 0.2563], ["Ge", 0.7472, 0.25, 0.2563], ["Si", 0.5027, 0.5, 0.2563], ["Ge", 0.7472, 0.75, 0.2563], ["Si", 0.1223, 0.375, 0.2136], ["Ge", 0.3778, 0.125, 0.2136], ["Si", 0.1223, 0.875, 0.2136], ["Ge", 0.3778, 0.625, 0.2136], ["Si", 0.6223, 0.375, 0.2136], ["Ge", 0.8778, 0.125, 0.2136], ["Si", 0.6223, 0.875, 0.2136], ["Ge", 0.8778, 0.625, 0.2136], ["Si", 0.0027, 0.25, 0.1709], ["Ge", 0.2472, 0.0, 0.1709], ["Si", 0.0027, 0.75, 0.1709], ["Ge", 0.2472, 0.5, 0.1709], ["Si", 0.5027, 0.25, 0.1709], ["Ge", 0.7472, 0.0, 0.1709], ["Si", 0.5027, 0.75, 0.1709], ["Ge", 0.7472, 0.5, 0.1709], ["Si", 0.1223, 0.125, 0.1281], ["Ge", 0.3778, 0.375, 0.1281], ["Si", 0.1223, 0.625, 0.1281], ["Ge", 0.3778, 0.875, 0.1281], ["Si", 0.6223, 0.125, 0.1281], ["Ge", 0.8778, 0.375, 0.1281], ["Si", 0.6223, 0.625, 0.1281], ["Ge", 0.8778, 0.875, 0.1281], ["Si", 0.0027, 0.0002, 0.087], ["Ge", 0.2442, 0.2571, 0.0874], ["Si", 0.0002, 0.5037, 0.0868], ["Ge", 0.2452, 0.7585, 0.0853], ["Si", 0.5022, 0.005, 0.083], ["Ge", 0.7456, 0.2397, 0.086], ["Si", 0.5009, 0.5003, 0.0835], ["Ge", 0.7496, 0.7428, 0.0844], ["Si", 0.1123, 0.3743, 0.046], ["Ge", 0.3738, 0.1441, 0.0428], ["Si", 0.1217, 0.887, 0.0421], ["Ge", 0.3759, 0.6403, 0.0416], ["Si", 0.6201, 0.3618, 0.0435], ["Ge", 0.8747, 0.11, 0.0433], ["Si", 0.6294, 0.8736, 0.0419], ["Ge", 0.8806, 0.6169, 0.0395], ["Si", 0.0004, 0.2399, 0.0079], ["Ge", 0.2185, 0.0532, 0.0007], ["Si", 0.9992, 0.7606, 0.0031], ["Ge", 0.2218, 0.5842, 0.991], ["Si", 0.4863, 0.2655, 0.9957], ["Ge", 0.7884, 0.9558, 0.9982], ["Si", 0.5147, 0.7509, 0.0003], ["Ge", 0.791, 0.4322, 0.0045], ["Si", 0.5073, 0.5592, 0.4975], ["Si", 0.7674, 0.753, 0.6031], ["O", 0.0133, 0.0035, 0.586], ["Si", 0.59, 0.4948, 0.8202], ["O", 0.0595, 0.5076, 0.7493], ["O", 0.0877, 0.1119, 0.5209], ["O", 0.2125, 0.4063, 0.633], ["O", 0.6285, 0.769, 0.6169], ["Si", 0.0113, 0.4545, 0.5051], ["Si", 0.36, 0.2242, 0.573], ["Si", 0.0181, 0.6439, 0.8648], ["O", 0.7369, 0.0168, 0.9487], ["O", 0.2944, 0.1599, 0.7517], ["O", 0.1474, 0.1349, 0.8137], ["O", 0.6607, 0.6135, 0.8353], ["O", 0.4693, 0.3196, 0.575], ["O", 0.434, 0.458, 0.4692], ["O", 0.7081, 0.3413, 0.5727], ["Si", 0.5992, 0.9119, 0.866], ["Si", 0.3065, 0.7551, 0.513], ["O", 0.8353, 0.7518, 0.4816], ["O", 0.0964, 0.9839, 0.711], ["Si", 0.8785, 0.5, 0.6358], ["Si", 0.1891, 0.864, 0.8725], ["O", 0.5867, 0.9123, 0.7163], ["O", 0.5688, 0.5061, 0.5385], ["O", 0.4755, 0.1103, 0.6986], ["Si", 0.3833, 0.4546, 0.9277], ["O", 0.8336, 0.6174, 0.7515], ["Si", 0.7401, 0.6773, 0.8715], ["Si", 0.9805, 0.375, 0.8677], ["Si", 0.5429, 0.8857, 0.6093], ["O", 0.5786, 0.3786, 0.6951], ["Si", 0.6413, 0.4732, 0.6639], ["Si", 0.2438, 0.2766, 0.6536], ["O", 0.4964, 0.2743, 0.7561], ["O", 0.6013, 0.6522, 0.9776], ["O", 0.8652, 0.3788, 0.4321], ["Si", 0.0335, 0.1056, 0.6914], ["O", 0.2485, 0.8427, 0.8271], ["O", 0.8374, 0.8667, 0.6233], ["Si", 0.392, 0.9312, 0.934], ["Si", 0.2048, 0.5515, 0.6397], ["O", 0.6906, 0.4319, 0.9607], ["O", 0.51, 0.5216, 0.9173], ["Si", 0.5102, 0.7995, 0.7332], ["Si", 0.6142, 0.347, 0.7416], ["O", 0.0635, 0.6259, 0.8183], ["O", 0.9313, 0.0538, 0.84], ["O", 0.0876, 0.5297, 0.5378], ["O", 0.9414, 0.1707, 0.7236], ["O", 0.0083, 0.5354, 0.4639], ["O", 0.4537, 0.7267, 0.6953], ["O", 0.7343, 0.6005, 0.9127], ["Si", 0.9593, 0.9436, 0.6265], ["O", 0.9265, 0.4039, 0.6013], ["O", 0.1257, 0.9967, 0.8778], ["O", 0.7399, 0.2785, 0.7467], ["Si", 0.0818, 0.4955, 0.7973], ["O", 0.7696, 0.7746, 0.5544], ["O", 0.597, 0.5902, 0.4577], ["O", 0.3424, 0.8938, 0.521], ["O", 0.3129, 0.1952, 0.6195], ["O", 0.4896, 0.8611, 0.8401], ["O", 0.6919, 0.9998, 0.8437], ["Si", 0.3584, 0.7532, 0.6587], ["Si", 0.6284, 0.0986, 0.9331], ["O", 0.0988, 0.6818, 0.9763], ["O", 0.1764, 0.5725, 0.6877], ["O", 0.2218, 0.735, 0.4729], ["O", 0.3302, 0.4043, 0.8848], ["O", 0.8813, 0.4154, 0.5237], ["O", 0.6628, 0.2006, 0.9003], ["O", 0.3369, 0.3017, 0.6914], ["Si", 0.7991, 0.0753, 0.8206], ["O", 0.8804, 0.6935, 0.862], ["O", 0.9151, 0.9184, 0.436], ["O", 0.9039, 0.3294, 0.9835], ["O", 0.1003, 0.7527, 0.884], ["O", 0.5878, 0.9964, 0.6386], ["O", 0.5294, 0.9913, 0.908], ["Si", 0.0618, 0.1095, 0.8532], ["O", 0.5514, 0.1561, 0.9693], ["O", 0.0798, 0.3317, 0.494], ["O", 0.3766, 0.8779, 0.4347], ["O", 0.104, 0.6133, 0.6097], ["O", 0.4516, 0.8361, 0.9648], ["O", 0.3481, 0.2657, 0.8235], ["Si", 0.2871, 0.1521, 0.801], ["O", 0.0455, 0.7411, 0.717], ["O", 0.2522, 0.82, 0.6839], ["O", 0.5448, 0.9269, 0.5616], ["O", 0.9968, 0.7499, 0.5465], ["Si", 0.334, 0.4063, 0.8349], ["O", 0.6747, 0.803, 0.8843], ["O", 0.0449, 0.2416, 0.8765], ["O", 0.1025, 0.1577, 0.9828], ["O", 0.6288, 0.3843, 0.8493], ["Si", 0.1123, 0.8483, 0.6911], ["O", 0.0255, 0.5074, 0.8867], ["O", 0.6029, 0.7126, 0.7578], ["O", 0.4453, 0.4935, 0.8203], ["O", 0.1008, 0.0938, 0.433], ["O", 0.1641, 0.4418, 0.0042], ["Si", 0.4533, 0.9849, 0.5275], ["O", 0.3288, 0.6282, 0.6348], ["O", 0.6291, 0.4753, 0.7698], ["Si", 0.1004, 0.6558, 0.5613], ["Si", 0.9675, 0.0706, 0.5449], ["Si", 0.3759, 0.8945, 0.8102], ["Si", 0.0466, 0.5947, 0.7095], ["O", 0.0574, 0.8524, 0.6452], ["Si", 0.5806, 0.4118, 0.5762], ["Si", 0.5919, 0.0293, 0.6868], ["O", 0.2674, 0.2076, 0.4737], ["O", 0.217, 0.4539, 0.8109], ["Si", 0.17, 0.2284, 0.5097], ["O", 0.4061, 0.844, 0.7653], ["O", 0.9572, 0.5406, 0.6748], ["Si", 0.8001, 0.15, 0.7334], ["O", 0.3693, 0.0388, 0.8146], ["O", 0.7166, 0.0988, 0.6968], ["O", 0.7931, 0.0551, 0.7719], ["O", 0.3153, 0.036, 0.9544], ["O", 0.4134, 0.3518, 0.9628], ["O", 0.4287, 0.6749, 0.5101], ["Si", 0.7008, 0.6177, 0.7395], ["O", 0.8997, 0.8477, 0.9794], ["O", 0.1294, 0.2018, 0.6726], ["Si", 0.8521, 0.3344, 0.5641], ["O", 0.2438, 0.2767, 0.5493], ["O", 0.7726, 0.4193, 0.6562], ["O", 0.8909, 0.1933, 0.557], ["O", 0.2305, 0.7135, 0.5527], ["O", 0.5149, 0.0086, 0.4821], ["O", 0.6565, 0.592, 0.6926], ["O", 0.9408, 0.0565, 0.657], ["O", 0.99, 0.3971, 0.8181], ["O", 0.5728, 0.4835, 0.6204], ["O", 0.7662, 0.2137, 0.8283], ["Si", 0.4019, 0.212, 0.7231], ["Si", 0.7259, 0.291, 0.8673], ["O", 0.3094, 0.8613, 0.9018], ["Si", 0.8786, 0.8129, 0.524], ["O", 0.4056, 0.1071, 0.5485], ["O", 0.821, 0.6216, 0.615], ["O", 0.8432, 0.3597, 0.8843], ["Si", 0.6312, 0.5519, 0.9426], ["O", 0.8946, 0.9608, 0.522], ["O", 0.2883, 0.5538, 0.9431], ["O", 0.4103, 0.8468, 0.625]]}, "definitions": "The barrier for holes is the channel's valence edge less the insulator's, and that for electrons is the insulator's conduction edge less the channel's. By our own rule, the glass's valence edge passes over one filled level for every 20 anions, which in oxides usually puts it 0.2 to 0.7 eV under the highest, and with nitrogen can put it further. Its conduction edge passes over up to as many empty levels that are spread over fewer than ten atoms.", "run_times": ["r²SCAN and HSE06 on the channel's crystal in our DFT code (8 atoms): 40 s on 16 vCPUs (AMD EPYC).", "melt, quench and vibrations of the glass with PET-MAD, 6 runs (117 atoms): 2,438 to 2,602 s each on 4 vCPUs (AMD EPYC).", "r²SCAN relaxation of the glass in our DFT code, 6 runs (117 atoms): 114 to 294 s each on 16 vCPUs (AMD EPYC, Intel Xeon).", "levels of the glass in our DFT code, once with HSE06 and twice with dielectric-dependent PBE0, 6 runs (117 atoms): 205 to 374 s each on 16 vCPUs (AMD EPYC, Intel Xeon).", "melt and quench of the insulator on the channel with PET-MAD, 4 runs (239 atoms): 703 to 1,371 s each on 16 vCPUs (AMD EPYC, Intel Xeon).", "r²SCAN dynamics of the stack in our DFT code, 156 runs (239 atoms): 469 to 3,147 s each on 16 vCPUs (AMD EPYC, Intel Xeon).", "r²SCAN relaxation of the stack in our DFT code, 8 runs (239 atoms): 106 to 227 s each on 16 vCPUs (AMD EPYC)."]}